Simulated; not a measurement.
{"formula": "Ni24Pt5", "space_group": "I-43m", "property": "magnetic ground state among collinear orders", "method": {"name": "r²SCAN", "program": "dft", "known_error": "On metals of V to Ni other than oxides and halides in our tests, it told rightly whether a magnet has a net moment or is an antiferromagnet in 82 of 96, made strong magnets' net moments 14% too large on average, and gave moments to 13 of 22 that have no magnetic order. Its competing phases and elements may have used any of our builds. Put on one zero, their energies agreed within 0.13 meV per atom in nine of ten, but about one magnetic run in fifty ended in another state."}, "notes": ["The moments are spins alone, and a site's is that within a sphere whose radius is about 0.4 of its atom's shortest bond.", "A label such as Ni1 counts that element's sites, in the structure's order.", "The values with spin–orbit coupling rest on a further run, with no atom moved and the spins started along c. All the others leave it out.", "Moments that are too large can reverse the polarisation's sign, as they do in iron.", "In our tests r²SCAN made most magnetic metals' net moments too large, a few by over half. A weak moment can be several times too large, and even a large one may not be real."], "caution": "Some of these results are doubtful; see the notes after them.", "values": {"magnetic_order": "ferromagnetic", "kind_of_order_is_decided_in_this_method": true, "net_moment_μB_per_formula_unit": 19.29, "magnetisation_T": 0.68, "site_moments_μB": {"Ni1": 0.83, "Ni2": 0.83, "Pt1": 0.16, "Pt2": 0.23}, "spin_polarisation_at_fermi_level_percent": -75, "with_spin_orbit": {"sizes_of_spin_moments_μB": {"Ni": 0.82, "Pt": 0.22}, "net_spin_moment_μB_per_formula_unit": 19.16}, "without_it_on_the_same_k_points": {"sizes_of_spin_moments_μB": {"Ni": 0.83, "Pt": 0.22}, "net_spin_moment_μB_per_formula_unit": 19.33}, "list_of_orders": [{"order": "parallel spins", "energy_meV_per_magnetic_atom": 0}, {"order": "spins opposed in none of the Ni1–Ni1 pairs at 2.27 Å, none of the Ni1–Ni2 pairs at 2.29 Å and all at 2.51 Å", "energy_meV_per_magnetic_atom": 44}, {"order": "spins opposed in 2/3 of the Ni1–Ni1 pairs at 2.27 Å, 1/3 of the Ni1–Ni2 pairs at 2.29 Å and 1/3 at 2.51 Å (0.4 to 0.8 μB on Ni)", "energy_meV_per_magnetic_atom": 76}]}, "structure": {"cell": {"a": 8.732}, "sites": [["Ni", "24g", 0.092, 0.092, 0.2842], ["Ni", "24g", 0.1368, 0.1368, 0.5393], ["Pt", "2a", 0, 0, 0], ["Pt", "8c", 0.3131, 0.3131, 0.3131]], "relaxed_in": "r²SCAN", "starting_structure": "a calculated one from the Alexandria database"}, "ground_state": {"method": "r²SCAN", "program": "dft", "energy_above_hull_meV_per_atom": 73}, "notes_on_the_results": {"notes": ["By their coarse meshes of k-points, the list's energies can be several meV off.", "The polarisation is averaged over about 0.1 eV, and is negative since it favours the minority spin.", "This is the lowest state found from 11 collinear starts. The list's distances and energies, per Ni, are from rougher runs with fewer k-points, on the structure relaxed from parallel spins. With the two compared states relaxed and with the full k-points, the best other state lies 40 meV per Ni higher. The list leaves out further states, from +85 up."]}}